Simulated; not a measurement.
{"formula": "Ba3RuN3", "space_group": "Cmcm", "property": "band gap", "method": {"name": "HSE06, without phonons or spin–orbit coupling", "program": "dft", "known_error": "In our one test on a magnet of a 4d or 5d metal HSE06's gap was about 2 eV wider than the measured one, and in 44 magnetic insulators of 3d metals it missed by 0.7 eV on average."}, "notes": ["HSE06's band edges were sought on its k-mesh, at points where the ground state's bands lie at or near their edges, and where its own levels pointed to a narrower gap. So a place that symmetry doesn't fix is usually taken from those bands, and is only rough.", "An atomic sphere holds only a third to three quarters of a 4d or 5d ion's spin.", "Coordinates of k are in the reciprocal axes of the conventional cell.", "The remaining notes are on the crystal's structure and ground state.", "r²SCAN can give a metal moments that are too large, or that the real one lacks, and can choose the wrong order."], "caution": "Some of these results are doubtful; see the notes after them.", "structure": {"cell": {"a": 9.131, "b": 11.232, "c": 5.814}, "sites": [["Ba", "4c", 0, 0.1086, 0.25], ["Ba", "8g", 0.2015, 0.381, 0.25], ["Ru", "4c", 0, 0.7002, 0.25], ["N", "4c", 0, 0.8728, 0.25], ["N", "8g", 0.1848, 0.6334, 0.25]], "relaxed_in": "r²SCAN", "starting_structure": "a calculated one from the Alexandria database"}, "values": {"band_gap_eV": 0.28, "gap_type": "indirect", "valence_top_at": "Γ", "conduction_bottom_at": "near k = (0.52, 0, 0)", "least_direct_gap_eV": 0.33, "least_direct_gap_at": "near k = (0.52, 0, 0)", "sizes_of_the_largest_moments_within_atomic_spheres_μB": {"Ru": 0.41, "N": 0.12}}, "ground_state": {"method": "r²SCAN", "program": "dft", "energy_above_hull_meV_per_atom": 45, "band_gap_eV": 0.0, "magnetic_order": "antiferromagnetic"}, "notes_on_the_results": {"notes": ["HSE06 can hold up moments and open a false gap in a compound of a 4d or 5d metal that is really a metal, as many ruthenates and molybdates are.", "The remaining notes are on the crystal's structure and ground state.", "The crystal lies 45 meV per atom above another structure of this formula, one from the Materials Project in space group P6_3/m.", "The ground state's bands, in r²SCAN, touch or overlap only slightly, and that functional can close a real gap.", "The ground state leaves out spin–orbit coupling, which is strong on Ru, and can change or remove the moments, and with them the order and any gap."]}, "run_times": {"this_property": ["HSE06 single point with band energies, 5 runs (14 atoms, 54 k-points, spin-polarised): from 46 s (bands at 6 k-points) to 2.1 min (bands at 7 k-points) on 16 vCPUs, summing to 6.7 min.", "PBEsol+U single point, 4 runs (14 atoms, 8 k-points, spin-polarised): 10 to 16 s each on 4 vCPUs (Intel Xeon), summing to 54 s.", "PBEsol+U search for the lowest filling of the orbitals (14 atoms, 8 k-points, spin-polarised, light settings): 11 s on 4 vCPUs (Intel Xeon).", "Together these used 1.9 vCPU-hours."]}}